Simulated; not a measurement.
{"material": "amorphous Sb₂₃Se₅₁S₂₆", "family": "selector and phase-change alloys", "design": {"base": "Se", "second": "Sb", "second_percent": 23, "third": "S", "third_percent": 26, "fourth": null, "fourth_percent": 0}, "nominal_atomic_percent": {"S": 26.0, "Sb": 23.0, "Se": 51.0}, "method": "One cell of this glass. A learned potential (a NEP) made a melt of about 100 atoms at 1400 K. The DFT code then cooled it on r²SCAN+rVV10's own forces, from 1200 to 300 K at 14 K/ps under 0.3 GPa, at Γ, with large-core PAW datasets, a cutoff of 300 eV, a smearing of 0.15 eV, steps of 7 fs and a loose convergence of the electrons. It then relaxed the atoms and the volume at 0 K, with its usual datasets. One cell's values scatter about the glass's. The load was chosen to bring six trial glasses near their measured densities when a learned potential cooled them. So fast a quench leaves more disorder than a real glass has, and the composition may really crystallise or unmix. The DFT code calculated the cells in r²SCAN+rVV10 at Γ, without spin. A cell counts as relaxed if no force is over 0.15 eV/Å. A learned potential proposes how the ions follow a strain or a field, and directions in which it slides are pinned. That can leave one cell's modulus a fifth too high. The moduli are Voigt's averages, an upper bound. Neighbours are counted within 0.4 Å of the sum of their covalent radii but not across four-membered rings, and their means are over the atoms. The mean bond length averages each kind of bond's median. The formation energy is from the elements' crystals, in the same build and at the same cutoff but on their own k-meshes, with no correction. The electrons' responses are plain r²SCAN's. ε∞ and the Born charges are by perturbation theory, on a shifted 2×2×2 mesh. The spectrum is the DFT code's, of independent electrons on a 2×2×2 mesh, with the empty bands raised by HSE06's shift. Tauc's line is fitted where α is 100,000 to 400,000 per cm. The index is at 1550 nm, from that spectrum alone. The index leaves out the defects' absorption, below the Tauc gap or under 0.25 eV in r²SCAN. From that cut up to the foot of the range of Tauc's fit, or to 0.2 eV above the cut if that is higher, ε₂ is capped by a curve of Tauc's form, (1 − cut/E)², which is scaled to meet the spectrum there, so that ε₂ falls to zero with no step. That shape is a choice. The cut, and the share of ε₂ that the cap keeps, are the whole glass's. A nearly gapless cell's index can be a fifth from the others'. In plain r²SCAN this cell's gap is 1.20 eV at Γ, but 1.04 eV on the spectrum's mesh, so a gap at Γ overstates its band gap.", "check_against_measurements": "None of these values has been checked against measurements.", "atoms_in_the_cell": {"S": 25, "Sb": 22, "Se": 49}, "density_g_per_cm3": 4.133, "youngs_modulus_gpa": null, "mean_coordination": 2.292, "mean_bond_length_angstrom": 2.46, "formation_energy_ev_per_atom": -0.063, "static_dielectric_constant": 11.465, "refractive_index": 2.689, "tauc_gap_ev": 1.699, "bulk_modulus_gpa": null, "shear_modulus_gpa": null, "electronic_dielectric_constant": 7.334, "hse06_gap_between_levels_at_gamma_ev": 1.697, "failures": [], "structure_relaxed_by_dft": {"cubic_cell_side_angstrom": 14.347, "positions_angstrom": {"S": [[10.919, 5.28, 4.916], [0.211, 13.602, 14.027], [11.413, 13.202, 13.074], [10.789, 13.645, 1.659], [7.778, 4.511, 2.978], [2.499, 11.813, 4.878], [13.436, 3.108, 2.421], [10.021, 7.222, 2.173], [1.601, 9.842, 2.497], [9.764, 9.402, 8.25], [2.64, 1.117, 1.191], [6.111, 4.475, 8.646], [9.842, 3.296, 7.684], [6.826, 9.592, 10.301], [8.217, 12.431, 8.149], [11.34, 6.351, 8.626], [9.512, 2.35, 14.269], [3.08, 6.964, 2.179], [7.922, 8.602, 13.628], [4.368, 12.129, 4.109], [8.122, 13.15, 13.176], [6.083, 0.489, 8.521], [10.036, 1.91, 3.517], [8.495, 2.012, 10.678], [6.889, 13.201, 9.493]], "Sb": [[4.253, 13.722, 7.275], [9.809, 11.446, 13.867], [13.721, 11.717, 12.885], [1.403, 8.215, 4.368], [5.025, 5.889, 3.25], [7.312, 8.928, 7.993], [10.721, 13.588, 10.686], [3.216, 2.232, 13.375], [1.576, 5.008, 2.005], [4.419, 2.222, 2.505], [8.758, 8.357, 11.325], [5.576, 6.257, 10.277], [0.624, 12.347, 3.25], [0.563, 8.789, 0.483], [2.681, 12.587, 0.358], [6.901, 6.461, 14.308], [7.833, 4.124, 5.478], [10.192, 4.767, 2.537], [8.339, 7.975, 3.789], [7.494, 2.625, 12.889], [4.238, 4.623, 7.07], [8.785, 0.762, 1.651]], "Se": [[3.413, 7.125, 9.003], [4.736, 3.877, 0.481], [11.649, 6.988, 13.19], [14.003, 4.081, 13.31], [1.184, 2.277, 6.971], [3.11, 1.531, 8.199], [6.349, 11.8, 13.006], [7.887, 5.097, 12.218], [13.412, 9.188, 5.199], [12.077, 4.979, 12.19], [14.07, 8.226, 8.516], [10.509, 7.709, 7.059], [13.861, 1.355, 11.025], [5.128, 6.719, 5.705], [6.123, 8.176, 2.454], [1.967, 10.362, 13.262], [2.746, 3.693, 3.922], [10.325, 10.384, 11.528], [13.297, 1.396, 3.79], [13.73, 11.497, 5.433], [10.681, 10.904, 3.87], [6.98, 11.233, 6.759], [13.443, 2.249, 0.271], [8.505, 10.431, 3.024], [3.686, 4.722, 11.25], [0.416, 7.276, 10.654], [8.53, 1.62, 5.096], [1.574, 11.551, 8.398], [4.941, 14.21, 4.763], [10.504, 13.206, 3.87], [13.112, 3.024, 9.536], [10.656, 1.801, 11.083], [2.965, 6.274, 12.934], [5.063, 0.584, 12.607], [5.59, 2.866, 5.684], [0.688, 3.949, 8.538], [4.826, 7.672, 13.124], [13.399, 8.406, 12.108], [11.496, 3.654, 6.341], [5.327, 11.883, 0.741], [9.786, 5.013, 9.295], [12.812, 10.33, 0.633], [1.003, 0.406, 4.378], [13.211, 13.727, 9.885], [13.989, 10.453, 9.185], [14.199, 6.334, 3.448], [3.427, 10.729, 9.555], [4.06, 9.118, 7.918], [3.079, 13.656, 12.319]]}}, "notes_on_the_results": {"why_null": "Values of youngs_modulus_gpa, bulk_modulus_gpa and shear_modulus_gpa that aren't known to be sound are left out."}, "run_times": ["melt and quench on a learned NEP in LAMMPS, and an anneal on PET-MAD-S 1.6, of which only 4 hot melts are used here, 6 runs (96 to 104 atoms): 662 to 1,308 s each on 4 vCPUs (AMD EPYC, Intel Xeon).", "r²SCAN+rVV10 dynamics in the DFT code, for one of a quench's four stages, 16 runs (96 to 104 atoms): 254 to 368 s each on one H100.", "r²SCAN+rVV10 relaxation, 4 runs (96 to 104 atoms): 359 to 459 s each on 8 vCPUs (Intel Xeon).", "r²SCAN optical spectrum and HSE06 levels in the DFT code, 4 runs (96 to 104 atoms): 149 to 253 s each on 16 vCPUs (Intel Xeon).", "r²SCAN+rVV10 elastic constants in the DFT code, with the ions' moves proposed by the learned potential PET-MAD-S 1.6, 4 runs (96 to 104 atoms): 339 to 573 s each on 16 vCPUs (AMD EPYC, Intel Xeon).", "r²SCAN response to a field in the DFT code, 4 runs (96 to 104 atoms): 17 to 27 s each on one H100.", "r²SCAN+rVV10 force constants in the DFT code, along moves proposed by the learned potential PET-MAD-S 1.6, 4 runs (96 to 104 atoms): 136 to 575 s each on 16 vCPUs (AMD EPYC, Intel Xeon)."]}